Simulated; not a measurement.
{"formula": "Sb2Se2S", "space_group": "R-3m", "property": "surface energy and band edges", "of": {"face": "(0 1 -1 5)", "termination": "Se, with Sb2S at 0.25 Å beneath it as cut"}, "method": {"name": "r²SCAN+rVV10 on a slab", "program": "dft"}, "notes": ["The cut breaks 4.5 Sb–S (2.90 Å) and 4.5 Sb–Se (2.78 Å) bonds per nm², for the two new faces together.", "The slab is bare and stoichiometric. A learned potential (PET-OMat) chose its cut and starting positions, from which r²SCAN+rVV10 relaxed it.", "The values leave out spin–orbit coupling.", "The remaining notes are on the crystal's structure and ground state.", "With spin–orbit coupling a gap in r²SCAN+rVV10 is usually too narrow, so it needn't be nearer the real one than the gap without."], "caution": "Some of these results are doubtful; see the notes after them.", "values": {"surface_energy_J_per_m2": null, "ionisation_energy_eV": null, "electron_affinity_eV": null}, "structure": {"cell": {"a": 3.984, "c": 28.56}, "sites": [["Sb", "6c", 0, 0, 0.395], ["Se", "6c", 0, 0, 0.2169], ["S", "3a", 0, 0, 0]], "relaxed_in": "r²SCAN+rVV10", "starting_structure": "a calculated one from the Alexandria database", "slab": {"atoms": 30, "thickness_A": 17.7, "surface_cell": {"a": 3.98, "b": 11.3, "gamma": 79.8}}}, "ground_state": {"method": "r²SCAN+rVV10", "program": "dft", "energy_above_hull_meV_per_atom": 24, "magnetic_order": "none"}, "notes_on_the_results": {"notes": ["More than 3.5 Å below the face, neighbouring atoms move 0.5 Å against each other as the slab relaxes, so it may no longer be a piece of this crystal. So its figures are unreliable, and none is given as a value.", "The remaining notes are on the crystal's structure and ground state.", "Learned potentials relaxed some other structures of this formula and put them higher, and DFT didn't calculate them, so one may still be lower.", "In r²SCAN+rVV10, a gap as narrow as this crystal's is often half the real one, or less."], "on_the_method": {"known_error": "None applies, since it gives no value."}}, "run_times": {"this_property": ["The learned potential PET-OMat, first guess at the structure, which DFT may not use (5 atoms): 13 s on 4 vCPUs (AMD EPYC).", "The learned potential PET-OMat, screening and relaxations of candidate slabs, 3 runs (at most 128 atoms): from 46 s (1 face) to 2.8 min (14 faces) on 16 vCPUs (AMD EPYC), summing to 4.3 min.", "r²SCAN+rVV10 relaxation in a fixed cell (10 atoms, 36 k-points, cell with vacuum, 5 steps): 14 s on 4 vCPUs (AMD EPYC).", "r²SCAN+rVV10 relaxation in a fixed cell, 3 runs (cell with vacuum): from 9 s (15 atoms, 36 k-points, 2 steps) to 1.9 min (30 atoms, 12 k-points, 19 steps) on 16 vCPUs (AMD EPYC), summing to 3.3 min.", "r²SCAN+rVV10 single point, 6 runs: from 7 s (10 atoms, 25 k-points, cell with vacuum) to 23 s (5 atoms, 272 k-points) on 4 vCPUs (AMD EPYC), summing to 82 s.", "r²SCAN+rVV10 single point, 2 runs (30 atoms, cell with vacuum): 25 s (24 k-points) and 27 s (16 k-points) on 16 vCPUs (AMD EPYC).", "r²SCAN+rVV10 single point with band energies (15 atoms, 64 k-points, bands at 16 k-points, cell with vacuum): 10 s on 16 vCPUs (AMD EPYC).", "r²SCAN+rVV10 single point with band energies, 2 runs (5 atoms, bands at 1 k-point): 6 s (121 k-points) and 7 s (169 k-points) on 4 vCPUs (AMD EPYC).", "HSE06 single point with band energies, 3 runs (5 atoms, 121 k-points, bands at 3 k-points): 15 to 20 s each on 16 vCPUs, summing to 51 s.", "HSE06 single point (10 atoms, 25 k-points, cell with vacuum): 34 s on 16 vCPUs (AMD EPYC).", "Together these used 2.8 vCPU-hours.", "These runs were for 3 cuts of its faces together."]}}